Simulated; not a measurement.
{"formula": "Ti3Nb4Mo2", "space_group": "C2/m", "property": "orbital make-up of the electronic states", "method": {"name": "r²SCAN, with Löwdin's projections of the states", "program": "our DFT code", "known_error": "In our tests on 61 crystals, our DFT code and VASP agreed within 0.05 eV on a centre and 1 point on a share nine times in ten, but another choice of orbitals often changes a share by 10 to 60% of itself, and typically moves a centre by 0.1 eV, or by 0.3 for an early metal's d and 0.7 for a metal's p."}, "notes": ["Our DFT code projects the states on free atoms' orbitals, made orthogonal by Löwdin's method, and our own script averages over energy, so counts and shares are approximate.", "A shell's centre is the mean energy of the middle 80% of its filled states, over all its element's atoms, and its marks are the means around their 10% and 90% points. Its count includes its share of the bonds, so a formally empty shell has one too.", "Energies are from the Fermi level, and states are counted down to −17 eV. A shell may have gaps between its marks, so its centre is a mean and needn't be a level. Weight in a distant band can pull a mark far out, and the centre too.", "Densities of states are of both spins, and are converged to about 5%, except beside narrow peaks and in dips. Those at the Fermi level are averaged over about 0.1 eV, so beside a steep edge they take in its tail.", "The rest of the states lies in shells that aren't named, such as most elements' outer s, or in no orbital, as between the atoms. Most metals' empty p shells aren't projected on, so their neighbours' counts and shares take in part of that weight."], "structure": {"cell": {"a": 13.754, "b": 3.225, "c": 7.156, "beta": 104.9}, "sites": [["Ti", "2a", 0, 0, 0], ["Ti", "4i", 0.1208, 0, 0.706], ["Nb", "4i", 0.2142, 0, 0.328], ["Nb", "4i", 0.4507, 0, 0.6534], ["Mo", "4i", 0.3309, 0, 0.9872]], "relaxed_in": "r²SCAN", "starting_structure": "a calculated one from the Alexandria database"}, "values": {"filled_shells": {"Ti 3d": {"electrons_per_atom": 2.8, "centre_eV": -1.45, "lower_mark_eV": -3.1, "upper_mark_eV": -0.3}, "Nb 4d": {"electrons_per_atom": 4.4, "centre_eV": -1.73, "lower_mark_eV": -3.3, "upper_mark_eV": -0.4}, "Mo 4d": {"electrons_per_atom": 5.4, "centre_eV": -1.96, "lower_mark_eV": -3.5, "upper_mark_eV": -0.5}}, "states_at_the_fermi_level_per_eV_per_atom": 1.08, "mean_states_per_eV_per_atom_in_ranges_from_the_fermi_level": {"−1.5 to 0 eV": 1.36, "−0.3 to 0 eV": 1.26, "0 to 0.3 eV": 1.01, "0 to 1.5 eV": 0.79}, "shares_at_the_fermi_level_percent": {"Nb 4d": 41, "Ti 3d": 32, "Mo 4d": 13, "the rest": 15}, "states_at_the_fermi_level_per_eV_per_atom_of_its_element": {"Ti 3d": 1.04, "Nb 4d": 0.99, "Mo 4d": 0.61}}, "ground_state": {"method": "r²SCAN", "program": "our DFT code", "energy_above_hull_meV_per_atom": 58, "magnetic_order": "none"}, "notes_on_the_results": {"notes": ["Within 1.5 eV of the Fermi level the density of states, per eV and atom and averaged over about 0.1 eV, is highest (1.71) at the lower end of that range. Within 1.5 eV of the Fermi level it is lowest (0.53) at +1.10 eV."]}, "run_times": {"this_property": ["Our DFT code, r²SCAN single point with density of states (9 atoms, 605 k-points, 4,410-point k-mesh for the density of states): 66 s on 16 vCPUs (AMD EPYC)."]}}